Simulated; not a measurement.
{"molecule": "Zr(OtBu)4", "what": "The cross section and rate for the ionisation of tetrakis(tert-butoxo)zirconium by electrons, with its polarisability, in the gas", "formula": "C16H36O4Zr", "ligands": {"OtBu": "tert-butoxo"}, "about": "Each species is calculated as one molecule in vacuum, in its lowest form found. Molecules are chosen to fill series, and some have never been made.", "series": ["The ions of M(OtBu)4, in the gas", "The ions of ZrX4, in the gas", "The ions of ZrCl₄₋ₙ(OtBu)ₙ, in the gas", "The ions of Zr(OtBu)ₙ, in the gas"], "method": {"structure": "The lowest form found of the neutral, a singlet, from starts that the learned potential OrbMol-v2 proposed. It was relaxed in ωB97X-D3(BJ), in PySCF.", "cross_section": "The binary-encounter-Bethe (BEB) model of Kim and Rudd (Phys. Rev. A 50, 3954), a formula with no fitted constant, on the binding and kinetic energies of Hartree–Fock orbitals from PySCF 2.15.1. Those are in def2-TZVP. The level with the largest share (90%) of the orbital that ωB97X-D3(BJ)'s ion lacks is moved to ωB97M-V's vertical ionisation energy, as is any that lies above that, and the others keep Hartree–Fock's energies, which are often too deep. The rates depend strongly on those levels, so they're rougher than the peak. It's the total over all the ions that a collision gives, but leaves out excitation followed by autoionisation. Orbitals of like energies are listed together. Atoms beyond Ne have that basis uncontracted, and SBKJC core potentials, after Huo and Kim (Chem. Phys. Lett. 319, 576). Ionisation from those cores is left out.", "dipole_and_polarisability": "ωB97M-V without its VV10 term, in PySCF, with all electrons in x2c-TZVPPall and diffuse functions. The polarisability is the electronic part alone, from the dipole in small static fields."}, "checks_against_measurements": ["On 1 measured peak cross section of a transition metal's compound, BEB on Hartree–Fock's levels is off by 0.30 Å² (2.0%), but that is too few to judge. BEB on G₀W₀'s levels is off by 9.7%.", "The rates, and the cross sections away from the peak, aren't checked.", "On 16 measured polarisabilities (of hydrides, halides, three metallocenes and OsO4), ωB97M-V is off by a mean of 0.31 Å³ (3.6%), which passes the limit of 6% that was set beforehand, as do its trends. It had no case like this one, so this counts as unchecked."], "vertical_ionisation_energy_eV": {"ωB97M-V": 9.26, "PBE0-D3(BJ)": 8.59, "r²SCAN-D4": 8.09, "B2GP-PLYP-D3(BJ)": 9.03}, "Hartree–Fock_orbitals_[binding_eV,kinetic_eV,electrons]": [[11.0, 54.1, 6, "moved to the ionisation energy"], [11.5, 48.7, 6], [11.9, 43.7, 4], [13.4, 36.9, 12], [13.7, 36.3, 4], [13.8, 28.4, 8], [14.2, 39.0, 8], [14.9, 29.2, 16], [16.6, 31.0, 16], [17.1, 35.5, 8], [20.3, 44.6, 8], [25.2, 34.8, 16], [28.3, 42.9, 8], [35.1, 66.7, 8], [42.0, 42.2, 6], [68.7, 27.7, 2], [305.5, 435.9, 32], [558.3, 794.3, 8]], "BEB_cross_section_Å²": {"10 eV": 0.245, "12 eV": 1.06, "15 eV": 4.39, "20 eV": 15.2, "30 eV": 32.2, "50 eV": 47.3, "70 eV": 51.2, "100 eV": 50.7, "200 eV": 41.1, "500 eV": 24.5, "1000 eV": 14.9}, "its_peak": {"eV": 80, "Å²": 51.5}, "BEB_rate_coefficient_for_Maxwellian_electrons_m³_per_s": {"kT = 2 eV": {"value": 7.9e-16, "with_the_methods'_highest_and_lowest_ionisation_energies": [7.9e-16, 1.3e-15]}, "kT = 3 eV": {"value": 7.2e-15, "with_the_methods'_highest_and_lowest_ionisation_energies": [7.2e-15, 9.2e-15]}, "kT = 5 eV": {"value": 5.4e-14, "with_the_methods'_highest_and_lowest_ionisation_energies": [5.4e-14, 6e-14]}, "kT = 10 eV": {"value": 3.1e-13, "with_the_methods'_highest_and_lowest_ionisation_energies": [3.1e-13, 3.3e-13]}}, "in_ωB97M-V": {"dipole_moment_D": 0.13, "mean_polarisability_Å³": 38.5}, "atoms_in_ωB97X-D3(BJ)_Å": "Zr 0.000 0.000 0.000; C -2.617 0.751 3.029; C -1.804 -0.519 2.762; C -2.730 -1.709 2.493; C -0.863 -0.818 3.933; O -1.019 -0.304 1.610; H -3.257 0.636 3.918; H -3.258 0.979 2.163; H -1.941 1.605 3.193; H -3.364 -1.928 3.367; H -2.135 -2.605 2.258; H -3.383 -1.493 1.632; H -0.264 -1.716 3.717; H -1.427 -0.988 4.864; H -0.174 0.027 4.089; C -1.170 2.558 -2.970; C -1.034 2.816 -1.466; C 0.025 3.888 -1.194; C -2.381 3.218 -0.859; O -0.615 1.618 -0.851; H -1.505 3.463 -3.501; H -0.201 2.245 -3.389; H -1.901 1.754 -3.150; H 0.134 4.045 -0.109; H -0.248 4.848 -1.661; H 1.000 3.568 -1.595; H -3.127 2.428 -1.039; H -2.280 3.356 0.229; H -2.753 4.157 -1.299; C -1.289 -3.610 -1.465; C -0.396 -2.551 -2.118; C -1.049 -1.998 -3.388; C 0.990 -3.126 -2.426; O -0.237 -1.487 -1.206; H -2.269 -3.175 -1.212; H -1.449 -4.468 -2.138; H -0.824 -3.976 -0.536; H -2.030 -1.559 -3.148; H -0.416 -1.211 -3.827; H -1.195 -2.791 -4.139; H 0.925 -3.966 -3.136; H 1.634 -2.347 -2.864; H 1.465 -3.486 -1.500; C 3.481 0.152 2.193; C 3.243 0.373 0.696; C 4.034 -0.642 -0.134; C 3.610 1.805 0.294; O 1.871 0.181 0.436; H 4.542 0.292 2.453; H 2.879 0.864 2.780; H 3.181 -0.869 2.476; H 3.830 -0.495 -1.207; H 5.117 -0.539 0.034; H 3.733 -1.667 0.135; H 3.403 1.962 -0.776; H 4.677 2.011 0.479; H 3.009 2.526 0.870", "run_times": ["ωB97X-D3(BJ) relaxations of a neutral species, with its vibrations, and its single points in four functionals and with spin–orbit coupling, and its ions at that structure, its Hartree–Fock orbitals and its dipole in small fields, in PySCF (57 atoms): 12,136 s on 60 vCPUs (AMD EPYC).", "ωB97X-D3(BJ) single points of a neutral and its cation, with the neutral's Hartree–Fock orbitals, in PySCF (57 atoms): 144 s on 60 vCPUs (AMD EPYC)."]}